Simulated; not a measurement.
{"formula": "Mn3Ga", "space_group": "P6_3/mmc", "property": "orbital make-up of the electronic states", "method": {"name": "r²SCAN, with Löwdin's projections of the states", "program": "our DFT code", "known_error": "In our tests on 61 crystals, our DFT code and VASP agreed within 0.05 eV on a centre and 1 point on a share nine times in ten, but another choice of orbitals often changes a share by 10 to 60% of itself, and typically moves a centre by 0.1 eV, or by 0.3 for an early metal's d and 0.7 for a metal's p."}, "notes": ["Our DFT code projects the states on free atoms' orbitals, made orthogonal by Löwdin's method, and our own script averages over energy, so counts and shares are approximate.", "A shell's centre is the mean energy of the middle 80% of its filled states, over all its element's atoms, and its marks are the means around their 10% and 90% points. Its count includes its share of the bonds, so a formally empty shell has one too.", "Energies are from the Fermi level, and states are counted down to −12 eV, or −17 for Ga 4s and Ga 4p. A shell may have gaps between its marks, so its centre is a mean and needn't be a level. Weight in a distant band can pull a mark far out, and the centre too.", "Densities of states are of both spins, and are converged to about 5%, except beside narrow peaks and in dips. Those at the Fermi level are averaged over about 0.1 eV, so beside a steep edge they take in its tail.", "The rest of the states lies in shells that aren't named, such as most elements' outer s, or in no orbital, as between the atoms. Most metals' empty p shells aren't projected on, so their neighbours' counts and shares take in part of that weight.", "The remaining notes are on the crystal's structure and ground state.", "r²SCAN can give a metal moments that are too large, or that the real one lacks, and can choose the wrong order.", "r²SCAN's large moments on Mn made several metals' volumes over 5% too large in our tests."], "caution": "The crystal's structure or ground state is in some doubt; see the notes after the results.", "structure": {"cell": {"a": 5.526, "c": 4.394}, "sites": [["Mn", "6h", 0.8334, 0.6668, 0.25], ["Ga", "2c", "1/3", "2/3", 0.25]], "relaxed_in": "r²SCAN", "starting_structure": "a calculated one from the Materials Project"}, "values": {"filled_shells": {"Mn 3d": {"electrons_per_atom": 5.6, "centre_eV": -3.4, "lower_mark_eV": -4.7, "upper_mark_eV": -1.3}, "Ga 4s": {"electrons_per_atom": 1.4, "centre_eV": -7.21, "lower_mark_eV": -9.3, "upper_mark_eV": -2.3}, "Ga 4p": {"electrons_per_atom": 3.1, "centre_eV": -3.37, "lower_mark_eV": -6.3, "upper_mark_eV": -0.9}}, "states_at_the_fermi_level_per_eV_per_atom": 0.59, "mean_states_per_eV_per_atom_in_ranges_from_the_fermi_level": {"−1.5 to 0 eV": 0.52, "−0.3 to 0 eV": 0.58, "0 to 0.3 eV": 0.73, "0 to 1.5 eV": 1.05}, "shares_at_the_fermi_level_percent": {"Mn 3d": 75, "Ga 4p": 9, "Ga 4s": 1, "the rest": 15}, "states_at_the_fermi_level_per_eV_per_atom_of_its_element": {"Mn 3d": 0.59, "Ga 4s": 0.035, "Ga 4p": 0.21}}, "ground_state": {"method": "r²SCAN", "program": "our DFT code", "energy_above_hull_meV_per_atom": 0, "magnetic_order": "ferrimagnetic"}, "notes_on_the_results": {"notes": ["Within 1.5 eV of the Fermi level the density of states, per eV and atom and averaged over about 0.1 eV, is highest (1.47) at +1.45 eV. Within 1.5 eV of the Fermi level it is lowest (0.44) at −0.65 eV.", "The remaining notes are on the crystal's structure and ground state.", "A non-collinear magnetic order, of which none was calculated, is likely to be lower.", "In its magnetic order, a distortion strains the crystal by up to 2.4% and shifts atoms by up to 0.09 Å, which is averaged out in the structure that is given."]}, "run_times": {"this_property": ["Our DFT code, r²SCAN single point with density of states (8 atoms, 8×8×8 k-mesh, 2,940-point k-mesh for the density of states, spin-polarised): 64 s on 16 vCPUs (Intel Xeon)."]}}